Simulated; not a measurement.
{"formula": "YbTe", "space_group": "Fm-3m", "property": "the elastic constants, and the bulk, shear and Young's moduli, in a hybrid", "method": {"name": "small strains in a hybrid, starting from the crystal as relaxed in r²SCANh", "program": "dft", "run_in": "r²SCANh", "as_run": ["The DFT code strained the relaxed crystal in r²SCANh. Its stresses aren't corrected for its coarse k-mesh, since r²SCAN may not hold this insulator's state."], "in_general": "The crystal is strained slightly along each independent direction, in the hybrid that relaxed it and its own magnetic order. Each cell's atoms are relaxed on a coarse k-mesh, and r²SCAN's change of stress on a fine one corrects for that, except in a magnetic or correlated insulator, or where a strain nearly closes r²SCAN's gap. The moduli are Hill's means at 0 K. The DFT code relaxes the crystal and each strained cell's atoms, and gives the stresses. Our own scripts combine them and fit the constants."}, "notes": ["The DFT code strained the relaxed crystal in r²SCANh. Its stresses aren't corrected for its coarse k-mesh, since r²SCAN may not hold this insulator's state."], "values": {"bulk_modulus_in_GPa": 41, "shear_modulus_in_GPa": 30, "Young's_modulus_in_GPa": 72}, "structure": {"cell": {"a": 6.335}, "sites": [["Yb", "4a", 0, 0, 0], ["Te", "4b", 0.5, 0.5, 0.5]], "relaxed_in": "r²SCANh", "starting_structure": "a measured one from the Crystallography Open Database"}, "notes_on_the_results": {"notes": ["Elastic constants in GPa (atoms relaxed under strains of about 1%): C₁₁ = 103, C₁₂ = 10.2, C₄₄ = 21.9.", "A polycrystal, by Hill's mean: bulk modulus 41.2 GPa, shear modulus 29.8 GPa, Young's modulus 72.0 GPa, Poisson's ratio 0.21."]}, "run_times": {"this_calculation": ["r²SCANh relaxation in a fixed cell for the elastic constants, 3 runs (2 atoms, 9×9×9 k-mesh, 1 step): 52 s to 2.4 min each on 16 vCPUs (Intel Xeon), summing to 4.7 min."]}}